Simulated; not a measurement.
{"formula": "C20H20S4Sn", "space_group": "I-4", "property": "Mössbauer parameters", "of": {"nucleus": "119Sn"}, "method": {"name": "r²SCAN+rVV10", "program": "dft", "known_error": "In our tests its isomer shifts missed 27 measured ones by 0.12 mm/s on average, and its splittings were typically a quarter off, and too large for tin(II)."}, "notes": ["The parameters are for atoms at rest. Velocities are for the γ ray of 23.87 keV. The splitting has the sign of eQVzz, for the excited level's tabulated quadrupole moment Q of −132 mb (Stone, IAEA, INDC(NDS)-0833, 2021).", "The isomer shift is against CaSnO₃ or SnO₂, from the density at the nucleus by a straight line that is fitted to the measured shifts of 27 sites. How well it ranks similar crystals hasn't been tested.", "Spin–orbit coupling is left out, which can move the gradients at and beside Sn. In our tests it moved some heavy elements' by next to nothing, and Bi's in Bi₂Se₃ by over half.", "The remaining notes are on the crystal's structure and ground state.", "In a crystal of molecules, the gap in r²SCAN+rVV10 was typically 35 to 45% narrower than by G₀W₀ in our tests."], "values": {"sites": {"Sn": {"isomer_shift_mm_per_s": 1.04, "quadrupole_splitting_mm_per_s": 0.27, "Vzz_1e21_V_per_m2": -3.26, "asymmetry": 0, "Vzz_axis": "along c"}}}, "structure": {"cell": {"a": 11.426, "c": 7.587}, "sites": [["Sn", "2a", 0, 0, 0], ["C", "8g", 0.0032, 0.1585, 0.3396], ["C", "8g", 0.0127, 0.7058, 0.6116], ["C", "8g", 0.0391, 0.8581, 0.1713], ["C", "8g", 0.042, 0.7409, 0.4265], ["C", "8g", 0.1186, 0.6811, 0.3202], ["H", "8g", 0.0077, 0.6108, 0.6238], ["H", "8g", 0.0654, 0.0999, 0.4013], ["H", "8g", 0.0709, 0.2573, 0.6535], ["H", "8g", 0.08, 0.7358, 0.7041], ["H", "8g", 0.1016, 0.3343, 0.1497], ["S", "8g", 0.1352, 0.7475, 0.1198]], "relaxed_in": "r²SCAN+rVV10", "starting_structure": "a measured one from the Crystallography Open Database"}, "ground_state": {"method": "r²SCAN+rVV10", "program": "dft", "energy_above_hull_meV_per_atom": 217, "magnetic_order": "none"}, "notes_on_the_results": {"notes": ["By Löwdin's projections, Sn's valence shell holds 1.00 s and 1.91 p electrons, of which the p orbital along the axis of Vzz holds 0.63 electrons, and the two across it 0.64 each on average. These counts move charge from anions to cations, so they compare only between sites with like neighbours, and to about 0.03 electron. In our tests an imbalance of under 0.2 electron followed the gradient poorly. In a few test crystals an s electron was worth about +3.6 mm/s of shift, and a p electron −0.4."]}, "run_times": {"this_property": ["r²SCAN+rVV10 single point with electric field gradients (45 atoms, 96 k-points): 23 s on 16 vCPUs (AMD EPYC).", "r²SCAN+rVV10 single point (45 atoms, 96 k-points): 26 s on 16 vCPUs (AMD EPYC).", "Together these used 13 vCPU-minutes."]}}